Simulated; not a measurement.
{"formula": "Ca2Ag4ZnGa3", "space_group": "P-4m2", "property": "plasma frequency and Fermi velocity", "method": {"name": "r²SCAN", "program": "The DFT code and BoltzTraP2 26.3.1", "known_error": "In our tests on 28 metals, its plasma frequencies missed the measured ones by 13% in the median and were mostly too high, most of all in the magnets Fe and FeSn, at 1.7 and 2.6 times the measured."}, "notes": ["BoltzTraP2 interpolated the bands from 1632 irreducible k-points. The sums over the Fermi surface are at 300 K, without spin–orbit coupling. The plasma frequency is Drude's, unscreened. All electrons are taken to have one mean free path λ, which isn't calculated. Correlations that make electrons heavier are left out."], "values": {"plasma_frequency_eV": 6.1, "rms_fermi_velocity_1e5_m_per_s": 7.58, "resistivity_times_mean_free_path_1e-16_ohm_m2": 10.7, "lowest_plasma_frequency_eV": 5.44, "highest_plasma_frequency_eV": 6.4, "resistivity_times_mean_free_path_along_best_axis_1e-16_ohm_m2": 9.43, "resistivity_times_mean_free_path_along_worst_axis_1e-16_ohm_m2": 14.4}, "structure": {"cell": {"a": 4.257, "c": 11.266}, "sites": [["Ca", "2g", 0, 0.5, 0.2492], ["Ag", "1a", 0, 0, 0], ["Ag", "1b", 0.5, 0.5, 0], ["Ag", "2g", 0, 0.5, 0.6372], ["Zn", "1c", 0.5, 0.5, 0.5], ["Ga", "1d", 0, 0, 0.5], ["Ga", "2g", 0, 0.5, 0.8627]], "relaxed_in": "r²SCAN", "starting_structure": "a calculated one from the Alexandria database"}, "ground_state": {"method": "r²SCAN", "program": "dft", "energy_above_hull_meV_per_atom": 77, "magnetic_order": "none"}, "notes_on_the_results": {"notes": ["The plasma frequency is 6.40 eV in the ab plane and 5.44 along c, with a root mean square of 6.10. On their own k-mesh, these sums have 0.51 states per eV and atom at the Fermi level.", "The resistivity times λ is 9.43 × 10⁻¹⁶ Ω m² in the ab plane and 14.4 along c, with a harmonic mean of 10.7."]}, "run_times": {"this_property": ["r²SCAN single point with band energies (10 atoms, 256 k-points, bands at 50 k-points): 29 s on 4 vCPUs (AMD EPYC).", "r²SCAN single point with band energies, 9 runs (10 atoms, 256 k-points): from 14 s (bands at 105 k-points) to 61 s (bands at 816 k-points) on 16 vCPUs (AMD EPYC), summing to 5.0 min.", "BoltzTraP2, band interpolation and Boltzmann transport, 5 runs (10 atoms): from 7 s (9 bands, 50 irreducible k-points) to 34 s (10 bands, 1,632 irreducible k-points) on 4 vCPUs (AMD EPYC), summing to 80 s.", "Together these used 88 vCPU-minutes."]}}